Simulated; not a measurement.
{"formula": "Sr2Ir2InSn3", "space_group": "Cm", "property": "optical response and colour of a metal", "method": {"name": "r²SCAN", "program": "dft", "known_error": "In our tests on 21 metals, its reflectance near 633 nm missed the measured one by 4 percentage points in the median, but by 19 to 28 in copper, TiN and AuAl₂, and in an earlier test by 38 in VN."}, "notes": ["The spectrum is that of independent particles, without local fields or spin–orbit coupling. The free electrons' damping isn't calculated, but taken as 0.1 eV. The transitions between bands are smeared by 0.1 eV, and their lifetimes, which would smooth peaks and dips, are left out.", "A reflectance is a flat surface's at normal incidence, and the colour is that of its mirror reflection in daylight. They and ε are means over polarisations. The film is free-standing and has that mean ε, and the sunlight is AM1.5G. The sphere is far smaller than the wavelength, and a value for a range is a mean over photon energy.", "The lowest plasmon is taken as the first energy at which ε₁ rises through zero with an ε₂ under 2, or under 5 if that zero is sharp. The strongest peak of energy loss can lie far higher. Over 8 eV ε₁ often grazes zero, so the plasmon can be many eV wide, and another zero could have counted. Its energy hasn't been tested against measurement."], "structure": {"cell": {"a": 11.527, "b": 4.398, "c": 7.669, "beta": 90.37}, "sites": [["Sr", "2a", 0, 0, 0], ["Sr", "2a", 0.1208, 0, 0.5019], ["Ir", "2a", 0.2754, 0, 0.9976], ["Ir", "2a", 0.8438, 0, 0.509], ["In", "2a", 0.4073, 0, 0.3021], ["Sn", "2a", 0.4042, 0, 0.698], ["Sn", "2a", 0.7142, 0, 0.8052], ["Sn", "2a", 0.7203, 0, 0.2029]], "relaxed_in": "r²SCAN", "starting_structure": "a calculated one from the Open Quantum Materials Database"}, "values": {"unscreened_plasma_energy_of_free_electrons_eV": 3.96, "least_unscreened_plasma_energy_over_polarisations_eV": 3.18, "polarisation_of_plasmon_and_onset": "in the direction in which the crystal conducts best", "lowest_plasmon_eV": 13.02, "interband_onset_eV": null, "reflectance_percent": {"450 nm": 43, "550 nm": 42, "633 nm": 48, "650 nm": 49}, "permittivity_at_633_nm": {"ε1": -0.69, "ε2": 13}, "interband_ε2": {"0.5 eV": 42, "0.75 eV": 28, "1 eV": 22, "1.25 eV": 19, "1.5 eV": 18, "2 eV": 12, "3 eV": 11, "5 eV": 6.8}, "plasmonic_quality_−ε1/ε2_at_633_nm": 0.05, "colour_CIELAB": {"L*": 72, "a*": 3, "b*": 1, "C*": 3}, "sunlight_absorbed_by_an_opaque_piece_percent": 47, "daylight_through_a_10_nm_film_percent": 36, "width_of_hyperbolic_range_eV": 0.0, "absorption_of_a_small_sphere_in_water_um2_per_um3": {"400 to 700 nm": 19, "700 to 1350 nm": 7.3}, "mean_interband_ε2_from_800_to_2500_nm": 24}, "ground_state": {"method": "r²SCAN", "program": "dft", "energy_above_hull_meV_per_atom": 0, "magnetic_order": "none"}, "notes_on_the_results": {"notes": ["The free electrons' plasma energy is 3.96 eV (4.8 along b, 3.7 along c and 3.2 along a). The plasmon is given for light polarised in the direction in which the crystal conducts best. That polarisation's ε₁ first rises through zero at 1.42 eV, but with an ε₂ of 16 that is too damped to count as a plasmon. The lowest zero that is sharp, or has little loss, is the plasmon at 13.02 eV.", "For light polarised in the direction in which the crystal conducts best, the ε₂ of the transitions between bands is already over 1 at 0.3 eV, the lowest energy that is looked at, so no onset is given. A clear window, in which it stays under 1 just above the plasmon, is looked for only where the plasmon lies under 5 eV.", "At 633 nm, by axis, ε is −3.4 + 12i along b, −0.14 + 12i at 19° from c and 1.4 + 14i at 19° from a. Depending on the polarisation, the reflectance runs from 45 to 52%, a contrast of 7 points.", "The absorption of a small sphere of it in water has no strong, clear peak between 0.5 and 5 eV, but rises to 64 μm² per μm³ by 5 eV. The sphere's plasmon needs ε₁ near −3.5 and a small ε₂.", "From 3.54 eV to 6.31 eV, ε₁ is negative for one polarisation and positive for another, and that is the widest of several such stretches. But to count as hyperbolic it has to be larger in size than ε₂ in both, and no such range is 0.05 eV wide. Within that stretch it comes nearest at 5.34 eV, where ε is −1.2 + 5.6i along c and 1.3 + 5.9i along a."]}, "run_times": {"this_property": ["r²SCAN single point with independent-particle optics (8 atoms, 320 k-points, 75 empty bands, k·p interpolation between the k-points): 28 min on 16 vCPUs (AMD EPYC)."]}}